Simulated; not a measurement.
{"formula": "SrRhPF", "space_group": "P4/nmm", "property": "Bader charges", "method": {"name": "r²SCAN, with Bader's analysis of the density", "program": "our DFT code", "known_error": "In our tests on over 100 crystals, our DFT code's and VASP's mean charges of an element differed by 0.01 e in the median, and by about 0.3 e at most, in perchlorates, where our DFT code's match a calculation with all the electrons."}, "notes": ["A Bader charge is not an oxidation state: in a salt it's usually smaller, and in an alloy it also counts how the atoms share the space.", "Our own script averages the atoms' charges, and gives any maximum of the density on a bond between two like atoms of a non-metal or metalloid to those atoms.", "Electrons between the atoms, as in an electride, count as an atom's unless the density has a maximum there."], "caution": "The crystal's structure or ground state is in some doubt; see the notes after the results.", "values": {"mean_charges_e": {"Sr": 1.6, "Rh": -0.23, "P": -0.51, "F": -0.86}, "mean_basin_volumes_Å3": {"Sr": 17.0, "Rh": 17.5, "P": 21.5, "F": 14.1}}, "structure": {"origin_choice": 2, "cell": {"a": 4.033, "c": 8.614}, "sites": [["Sr", "2c", 0.25, 0.25, 0.3354], ["Rh", "2a", 0.75, 0.25, 0], ["P", "2c", 0.25, 0.25, 0.8598], ["F", "2b", 0.75, 0.25, 0.5]], "relaxed_in": "r²SCAN", "starting_structure": "a calculated one from the Alexandria database"}, "ground_state": {"method": "r²SCAN", "program": "our DFT code", "energy_above_hull_meV_per_atom": 7, "magnetic_order": "ferromagnetic", "kind_of_order_is_decided_in_this_method": false}, "notes_on_the_results": {"notes": ["The remaining notes are on the crystal's structure and ground state.", "The magnetic order is undecided, since the lowest states are too close to rank with confidence. DFT often gives a metal weak moments that the real one lacks, so this one's may not be real."]}, "run_times": {"this_property": ["Our DFT code, r²SCAN single point with Bader charges (8 atoms, 576 k-points, spin-polarised): 53 s on 4 vCPUs (AMD EPYC)."]}}